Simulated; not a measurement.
{"formula": "Y8ZnAs3Te4", "space_group": "R-3m", "property": "plasma frequency and Fermi velocity", "method": {"name": "r²SCAN+rVV10", "program": "The DFT code and BoltzTraP2 26.3.1", "known_error": "In our tests on 28 metals, its plasma frequencies missed the measured ones by 13% in the median and were mostly too high, most of all in the magnets Fe and FeSn, at 1.7 and 2.6 times the measured."}, "notes": ["BoltzTraP2 interpolated the bands from 417 irreducible k-points. The sums over the Fermi surface are at 300 K, without spin–orbit coupling. The plasma frequency is Drude's, unscreened. All electrons are taken to have one mean free path λ, which isn't calculated. Correlations that make electrons heavier are left out."], "structure": {"cell": {"a": 8.398, "c": 21.068}, "sites": [["Y", "6c", 0, 0, 0.2609], ["Y", "18h", 0.1649, 0.8351, 0.0738], ["Zn", "3a", 0, 0, 0], ["As", "9e", 0.5, 0, 0], ["Te", "3b", 0, 0, 0.5], ["Te", "9d", 0.5, 0, 0.5]], "relaxed_in": "r²SCAN+rVV10", "starting_structure": "a calculated one from the Alexandria database"}, "values": {"plasma_frequency_eV": 2.41, "rms_fermi_velocity_1e5_m_per_s": 5.25, "resistivity_times_mean_free_path_1e-16_ohm_m2": 45.7, "lowest_plasma_frequency_eV": 2.4, "highest_plasma_frequency_eV": 2.41, "resistivity_times_mean_free_path_along_best_axis_1e-16_ohm_m2": 44.3, "resistivity_times_mean_free_path_along_worst_axis_1e-16_ohm_m2": 46.5}, "ground_state": {"method": "r²SCAN+rVV10", "program": "dft", "energy_above_hull_meV_per_atom": 29, "magnetic_order": "none"}, "notes_on_the_results": {"notes": ["The plasma frequency is 2.41 eV in the ab plane and 2.40 along c, with a root mean square of 2.41. On their own k-mesh, these sums have 0.22 states per eV and atom at the Fermi level.", "The resistivity times λ is 46.5 × 10⁻¹⁶ Ω m² in the ab plane and 44.3 along c, with a harmonic mean of 45.7."]}, "run_times": {"this_property": ["r²SCAN+rVV10 single point with band energies, 7 runs (16 atoms, 5×5×5 k-mesh): from 12 s (bands at 32 k-points) to 44 s (bands at 417 k-points) on 16 vCPUs (AMD EPYC), summing to 3.5 min.", "BoltzTraP2, band interpolation and Boltzmann transport, 4 runs (16 atoms): from 2 s (5 bands, 146 irreducible k-points) to 4 s (6 bands, 417 irreducible k-points) on 4 vCPUs (Intel Xeon), summing to 12 s.", "Together these used 57 vCPU-minutes."]}}